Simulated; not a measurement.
{"formula": "AgCrP2S6", "space_group": "P2/c", "property": "infrared spectrum", "method": {"name": "r²SCAN+rVV10, from the harmonic vibrations at Γ and the Born charges, with those charges from Berry phases, and with the electronic permittivity in PBEsol+U (U = 2.8 eV on Cr)", "program": "dft", "known_error": "In our tests of r²SCAN on 200 measured infrared and Raman lines of 41 crystals, half of the frequencies were within 1.6% and nine in ten within 7%, soft ones worst, but no intensity was compared with a measurement; none of those tests was on a magnet."}, "notes": ["By symmetry, the optical modes are 14Ag + 16Bg, seen in Raman spectra alone; and 13Au + 14Bu, seen in infrared spectra alone.", "The lines are at their harmonic, transverse frequencies. Stability away from Γ wasn't calculated. Intensities are areas, averaged over directions and for a mole of the formula as it's written. A relative one has the largest as 100, and is null where symmetry forbids the line. Brackets give the direction of the field that is absorbed. Only the main shares of the kinetic energy are given.", "The remaining notes are on the crystal's structure and ground state.", "Without a U, the gap in r²SCAN+rVV10 of a compound with moments on an open d shell can be several times too narrow.", "r²SCAN+rVV10 can choose the wrong magnetic order, or give one to a crystal that really has none."], "caution": "Some of these results are doubtful; see the notes after them.", "structure": {"cell": {"a": 6.763, "b": 10.6, "c": 5.877, "beta": 105.81}, "sites": [["Ag", "2e", 0, 0.0626, 0.25], ["Cr", "2e", 0, 0.4217, 0.25], ["P", "4g", 0.1695, 0.2536, 0.797], ["S", "4g", 0.2282, 0.4232, 0.9913], ["S", "4g", 0.2375, 0.2696, 0.4824], ["S", "4g", 0.2847, 0.1033, 0.9817]], "relaxed_in": "r²SCAN+rVV10", "starting_structure": "a measured one from the Crystallography Open Database"}, "values": {"infrared_active_lines": 27, "strongest_line_cm-1": 641, "its_intensity_km_per_mol": 819, "total_intensity_km_per_mol": 2644, "highest_polar_longitudinal_frequency_cm-1": 658, "lines": [{"frequency_cm-1": 30, "symmetry": "Bg", "relative_intensity": null, "raman_active": true, "kinetic_energy": "Ag 67%, S 25%"}, {"frequency_cm-1": 38, "symmetry": "Bg", "relative_intensity": null, "raman_active": true, "kinetic_energy": "Ag 87%"}, {"frequency_cm-1": 38, "symmetry": "Bu (⊥ b)", "relative_intensity": 3, "raman_active": false, "kinetic_energy": "Ag 73%, S 16%"}, {"frequency_cm-1": 49, "symmetry": "Bu (⊥ b)", "relative_intensity": 0, "raman_active": false, "kinetic_energy": "Ag 60%, S 23%"}, {"frequency_cm-1": 56, "symmetry": "Ag", "relative_intensity": null, "raman_active": true, "kinetic_energy": "Ag 93%"}, {"frequency_cm-1": 74, "symmetry": "Bg", "relative_intensity": null, "raman_active": true, "kinetic_energy": "S 47%, Ag 31%, P 18%"}, {"frequency_cm-1": 78, "symmetry": "Au (∥ b)", "relative_intensity": 4, "raman_active": false, "kinetic_energy": "Ag 70%, S 18%"}, {"frequency_cm-1": 99, "symmetry": "Bg", "relative_intensity": null, "raman_active": true, "kinetic_energy": "S 58%, P 23%", "motion": "shifts PS₃ groups"}, {"frequency_cm-1": 111, "symmetry": "Ag", "relative_intensity": null, "raman_active": true, "kinetic_energy": "S 88%", "motion": "shifts PS₃ groups"}, {"frequency_cm-1": 121, "symmetry": "Au (∥ b)", "relative_intensity": 0, "raman_active": false, "kinetic_energy": "S 93%"}, {"frequency_cm-1": 122, "symmetry": "Bu (⊥ b)", "relative_intensity": 0, "raman_active": false, "kinetic_energy": "S 93%", "motion": "turns PS₃ groups"}, {"frequency_cm-1": 136, "symmetry": "Bu (⊥ b)", "relative_intensity": 0, "raman_active": false, "kinetic_energy": "S 61%, P 16%"}, {"frequency_cm-1": 145, "symmetry": "Bg", "relative_intensity": null, "raman_active": true, "kinetic_energy": "S 63%, Cr 33%", "motion": "turns PS₃ groups"}, {"frequency_cm-1": 156, "symmetry": "Ag", "relative_intensity": null, "raman_active": true, "kinetic_energy": "S 71%, Cr 20%"}, {"frequency_cm-1": 157, "symmetry": "Bg", "relative_intensity": null, "raman_active": true, "kinetic_energy": "S 80%, P 18%", "motion": "turns PS₃ groups"}, {"frequency_cm-1": 160, "symmetry": "Bu (⊥ b)", "relative_intensity": 6, "raman_active": false, "kinetic_energy": "S 92%"}, {"frequency_cm-1": 162, "symmetry": "Ag", "relative_intensity": null, "raman_active": true, "kinetic_energy": "S 68%, P 28%"}, {"frequency_cm-1": 168, "symmetry": "Bg", "relative_intensity": null, "raman_active": true, "kinetic_energy": "S 80%"}, {"frequency_cm-1": 181, "symmetry": "Au (∥ b)", "relative_intensity": 0, "raman_active": false, "kinetic_energy": "S 99%", "motion": "turns PS₃ groups"}, {"frequency_cm-1": 190, "symmetry": "Bg", "relative_intensity": null, "raman_active": true, "kinetic_energy": "S 65%, Cr 31%"}, {"frequency_cm-1": 193, "symmetry": "Au (∥ b)", "relative_intensity": 8, "raman_active": false, "kinetic_energy": "S 92%", "motion": "turns PS₃ groups"}, {"frequency_cm-1": 199, "symmetry": "Ag", "relative_intensity": null, "raman_active": true, "kinetic_energy": "S 71%, Cr 27%"}, {"frequency_cm-1": 204, "symmetry": "Ag", "relative_intensity": null, "raman_active": true, "kinetic_energy": "S 93%", "motion": "turns PS₃ groups"}, {"frequency_cm-1": 212, "symmetry": "Bg", "relative_intensity": null, "raman_active": true, "kinetic_energy": "S 51%, Cr 28%, P 20%"}, {"frequency_cm-1": 213, "symmetry": "Au (∥ b)", "relative_intensity": 0, "raman_active": false, "kinetic_energy": "S 57%, Cr 29%"}, {"frequency_cm-1": 215, "symmetry": "Bu (⊥ b)", "relative_intensity": 7, "raman_active": false, "kinetic_energy": "S 50%, P 34%"}, {"frequency_cm-1": 219, "symmetry": "Bu (⊥ b)", "relative_intensity": 0, "raman_active": false, "kinetic_energy": "S 51%, Cr 30%, P 19%"}, {"frequency_cm-1": 221, "symmetry": "Ag", "relative_intensity": null, "raman_active": true, "kinetic_energy": "S 73%, P 21%"}, {"frequency_cm-1": 230, "symmetry": "Bg", "relative_intensity": null, "raman_active": true, "kinetic_energy": "S 57%, P 27%, Cr 15%"}, {"frequency_cm-1": 235, "symmetry": "Bu (⊥ b)", "relative_intensity": 3, "raman_active": false, "kinetic_energy": "S 64%, P 32%"}, {"frequency_cm-1": 235, "symmetry": "Au (∥ b)", "relative_intensity": 2, "raman_active": false, "kinetic_energy": "S 74%, P 24%"}, {"frequency_cm-1": 260, "symmetry": "Au (∥ b)", "relative_intensity": 0, "raman_active": false, "kinetic_energy": "S 88%"}, {"frequency_cm-1": 267, "symmetry": "Ag", "relative_intensity": null, "raman_active": true, "kinetic_energy": "S 96%", "motion": "shifts PS₃ groups"}, {"frequency_cm-1": 271, "symmetry": "Bu (⊥ b)", "relative_intensity": 1, "raman_active": false, "kinetic_energy": "S 94%", "motion": "bends PS₃ groups"}, {"frequency_cm-1": 285, "symmetry": "Au (∥ b)", "relative_intensity": 3, "raman_active": false, "kinetic_energy": "S 93%", "motion": "bends PS₃ groups"}, {"frequency_cm-1": 290, "symmetry": "Ag", "relative_intensity": null, "raman_active": true, "kinetic_energy": "S 90%", "motion": "bends PS₃ groups"}, {"frequency_cm-1": 290, "symmetry": "Bg", "relative_intensity": null, "raman_active": true, "kinetic_energy": "S 85%", "motion": "bends PS₃ groups"}, {"frequency_cm-1": 306, "symmetry": "Bg", "relative_intensity": null, "raman_active": true, "kinetic_energy": "S 65%, Cr 24%"}, {"frequency_cm-1": 308, "symmetry": "Ag", "relative_intensity": null, "raman_active": true, "kinetic_energy": "S 62%, Cr 37%"}, {"frequency_cm-1": 314, "symmetry": "Bu (⊥ b)", "relative_intensity": 25, "raman_active": false, "kinetic_energy": "S 57%, Cr 42%"}, {"frequency_cm-1": 323, "symmetry": "Bg", "relative_intensity": null, "raman_active": true, "kinetic_energy": "S 59%, Cr 40%"}, {"frequency_cm-1": 324, "symmetry": "Au (∥ b)", "relative_intensity": 12, "raman_active": false, "kinetic_energy": "S 61%, Cr 34%"}, {"frequency_cm-1": 350, "symmetry": "Bu (⊥ b)", "relative_intensity": 7, "raman_active": false, "kinetic_energy": "S 55%, Cr 41%"}, {"frequency_cm-1": 371, "symmetry": "Au (∥ b)", "relative_intensity": 5, "raman_active": false, "kinetic_energy": "S 79%, P 16%"}, {"frequency_cm-1": 373, "symmetry": "Ag", "relative_intensity": null, "raman_active": true, "kinetic_energy": "S 82%, P 17%"}, {"frequency_cm-1": 416, "symmetry": "Bu (⊥ b)", "relative_intensity": 2, "raman_active": false, "kinetic_energy": "S 64%, P 33%", "motion": "stretches P–S"}, {"frequency_cm-1": 424, "symmetry": "Bg", "relative_intensity": null, "raman_active": true, "kinetic_energy": "S 68%, P 31%", "motion": "stretches P–S"}, {"frequency_cm-1": 504, "symmetry": "Ag", "relative_intensity": null, "raman_active": true, "kinetic_energy": "P 67%, S 32%", "motion": "stretches P–S antisymmetrically"}, {"frequency_cm-1": 505, "symmetry": "Au (∥ b)", "relative_intensity": 19, "raman_active": false, "kinetic_energy": "P 68%, S 31%", "motion": "stretches P–S antisymmetrically"}, {"frequency_cm-1": 533, "symmetry": "Bg", "relative_intensity": null, "raman_active": true, "kinetic_energy": "P 54%, S 45%", "motion": "stretches P–S antisymmetrically"}, {"frequency_cm-1": 536, "symmetry": "Bu (⊥ b)", "relative_intensity": 62, "raman_active": false, "kinetic_energy": "P 54%, S 46%", "motion": "stretches P–S antisymmetrically"}, {"frequency_cm-1": 565, "symmetry": "Ag", "relative_intensity": null, "raman_active": true, "kinetic_energy": "P 70%, S 30%", "motion": "stretches P–S"}, {"frequency_cm-1": 572, "symmetry": "Au (∥ b)", "relative_intensity": 0, "raman_active": false, "kinetic_energy": "P 69%, S 31%", "motion": "stretches P–S antisymmetrically"}, {"frequency_cm-1": 626, "symmetry": "Bu (⊥ b)", "relative_intensity": 51, "raman_active": false, "kinetic_energy": "P 59%, S 40%", "motion": "stretches P–S antisymmetrically"}, {"frequency_cm-1": 628, "symmetry": "Bg", "relative_intensity": null, "raman_active": true, "kinetic_energy": "P 60%, S 40%", "motion": "stretches P–S antisymmetrically"}, {"frequency_cm-1": 641, "symmetry": "Au (∥ b)", "relative_intensity": 100, "raman_active": false, "kinetic_energy": "P 63%, S 37%", "motion": "stretches P–S antisymmetrically"}, {"frequency_cm-1": 659, "symmetry": "Ag", "relative_intensity": null, "raman_active": true, "kinetic_energy": "P 62%, S 38%", "motion": "stretches P–S antisymmetrically"}]}, "ground_state": {"method": "r²SCAN+rVV10", "program": "dft", "energy_above_hull_meV_per_atom": 0, "magnetic_order": "antiferromagnetic"}, "notes_on_the_results": {"notes": ["HSE06 gave no electronic permittivity. The response to a field didn't converge with the k-points of our usual mesh, and no finer one was run. So PBEsol stood in for HSE06, with a U of 2.8 eV on Cr. In our tests PBEsol+U's value was 8 to 34% above HSE06's in seven magnets, and 81% in one with a narrow gap, so it doesn't compare well with another crystal's in HSE06.", "Only a few kinds of bond are examined in naming a mode's motion, so it may also stretch others. The measured lines, matched by symmetry and order, are from Auti et al. (arXiv:2505.12324; at 300 K).", "The Born charges, as means over directions and each element's atoms, are 1.30 for Ag, 1.54 for Cr, 2.24 for P and −1.22 for S. A line's dipole needn't follow from the mean Born charges, since their principal values run from 0.73 to 1.80 for Ag, from 0.79 to 2.23 for Cr, from 0.46 to 3.50 for P and from −2.64 to −0.25 for S."]}, "run_times": {"this_property": ["r²SCAN+rVV10 finite-difference Γ-point phonons with their ground state (40 atoms, 20 k-points, spin-polarised): 83 min on 16 vCPUs (AMD EPYC).", "r²SCAN+rVV10 single point with Berry-phase polarisation, 31 runs (40 atoms, 50 k-points, spin-polarised): 4.3 to 14 min each on 16 vCPUs, summing to 4.3 h.", "HSE06 single point (40 atoms, 9 k-points, spin-polarised): 68 s on 16 vCPUs (Intel Xeon).", "HSE06 DFPT permittivity and Born charges with their ground state (40 atoms, 9 k-points, spin-polarised): 72 min on 32 vCPUs (AMD EPYC).", "PBEsol+U single point (40 atoms, 12 k-points, spin-polarised): 29 s on 4 vCPUs (AMD EPYC).", "PBEsol+U single point (40 atoms, 48 k-points, spin-polarised): 31 s on 16 vCPUs (AMD EPYC).", "PBEsol+U single point with band energies, 3 runs (40 atoms, 48 k-points, spin-polarised): from 62 s (bands at 37 k-points) to 71 s (bands at 53 k-points) on 16 vCPUs (AMD EPYC), summing to 3.4 min.", "PBEsol+U DFPT permittivity and Born charges with their ground state (40 atoms, 9 k-points, spin-polarised): 5.1 min on 16 vCPUs (AMD EPYC).", "PBEsol+U DFPT permittivity and Born charges with their ground state (40 atoms, 30 k-points, spin-polarised): 76 min on 32 vCPUs (Intel Xeon).", "Together these used 172 vCPU-hours."]}}